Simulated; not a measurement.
{"formula": "Zr2TcRu", "space_group": "Fm-3m", "property": "Mössbauer parameters", "of": {"nucleus": "99Ru"}, "method": {"name": "r²SCAN", "program": "dft", "known_error": "In our tests its isomer shifts missed 11 measured ones by 0.06 mm/s on average, of a range of 1.9."}, "notes": ["The parameters are for atoms at rest. Velocities are for the γ ray of 89.4 keV.", "The isomer shift is against Ru metal, from the density at the nucleus by a straight line that is fitted to the measured shifts of 11 sites. Four of those are complex ions, which we calculated in salts of our own choice."], "values": {"sites": {"Ru": {"isomer_shift_mm_per_s": -0.02, "quadrupole_coupling_mm_per_s": 0}}}, "structure": {"cell": {"a": 6.531}, "sites": [["Zr", "8c", 0.25, 0.25, 0.25], ["Tc", "4a", 0, 0, 0], ["Ru", "4b", 0.5, 0.5, 0.5]], "relaxed_in": "r²SCAN", "starting_structure": "a calculated one from the Materials Project"}, "ground_state": {"method": "r²SCAN", "program": "dft", "energy_above_hull_meV_per_atom": 0, "magnetic_order": "none"}, "notes_on_the_results": {"notes": ["By Löwdin's projections, Ru's d orbitals hold 7.42 electrons. These counts move charge from anions to cations, so they compare only between sites with like neighbours, and to about 0.03 electron."]}, "run_times": {"this_property": ["r²SCAN single point with electric field gradients, 2 runs (4 atoms): 6 s (18×18×18 k-mesh) and 11 s (24×24×24 k-mesh) on 4 vCPUs (AMD EPYC).", "r²SCAN single point (4 atoms, 15×15×15 k-mesh): 6 s on 4 vCPUs (AMD EPYC).", "Together these used 92 vCPU-seconds."]}}